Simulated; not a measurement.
{"formula": "CaYPd5As2", "space_group": "P4/mmm", "property": "relaxed structure and formation energy", "method": {"name": "r²SCAN", "program": "dft", "known_error": "On compounds other than oxides and halides in our tests, it missed measured formation enthalpies by 0.06 eV per atom and volumes by 1.6% on average. Its competing phases and elements may have used any of our builds. Put on one zero, their energies agreed within 0.13 meV per atom in nine of ten, but about one magnetic run in fifty ended in another state."}, "notes": ["The hull is built from a list of measured and predicted phases of these elements, in the same method. Most of those were relaxed by a learned potential and then loosely by DFT, which in a few left the potential's cell as it was.", "In our tests the cohesive energies of 22 transition metals missed by 0.4 eV per atom on average, and a compound carries its elements' errors in proportion.", "The states at the Fermi level are averaged over about 0.1 eV.", "A label such as Pd1 counts that element's sites, in the structure's order.", "Our list of phases has no other structure of this formula, so none was compared."], "values": {"formation_energy_eV_per_atom": -0.782, "energy_above_hull_meV_per_atom": 106, "cohesive_energy_eV_per_atom": 4.39, "band_gap_eV": 0.0, "states_at_fermi_level_per_eV_per_atom": 0.21, "unenhanced_sommerfeld_coefficient_mJ_per_K2_per_mol_of_atoms": 0.49, "density_g_per_cm3": 8.37, "volume_Å3_per_atom": 17.87, "magnetic_order": "none", "dimensions_of_bonding": 3, "is_polar": false, "nearest_neighbours_Å": {"Pd–As": 2.44, "Ca–Pd": 2.93, "Pd–Pd": 2.93, "Y–Pd": 3.21}, "neighbours": {"Ca": "12 Pd (8 at 2.93 and 4 at 3.02 Å) [cuboctahedron]", "Y": "8 Pd at 3.21 Å and 8 As at 3.26 Å", "Pd1": "8 Pd at 2.93 Å, 4 Ca at 3.02 Å and 2 As at 3.19 Å", "Pd2": "2 As at 2.44 Å (122° apart), 2 Ca at 2.93 Å, 6 Pd (2 at 2.93 and 4 at 3.02 Å) and 2 Y at 3.21 Å", "As": "5 Pd (4 at 2.44 and 1 at 3.19 Å), 1 As at 2.45 Å and 4 Y at 3.26 Å"}, "lowest_mixture_of_other_formulas": [{"formula": "Y2Pd8As", "space_group": "P4/mmm", "share_of_atoms": 0.489, "formation_energy_eV_per_atom": -0.795, "structure_is_by_analogy": true}, {"formula": "CaPd3As2", "space_group": "C2/m", "share_of_atoms": 0.267, "formation_energy_eV_per_atom": -0.775, "structure_is_from": "Alexandria"}, {"formula": "CaPdAs", "space_group": "P-6m2", "share_of_atoms": 0.2, "formation_energy_eV_per_atom": -1.058, "structure_is_by_analogy": true}, {"formula": "YAs", "space_group": "Fm-3m", "share_of_atoms": 0.044, "formation_energy_eV_per_atom": -1.816, "structure_is_from": "the Materials Project"}], "energy_above_that_mixture_meV_per_atom": 106}, "structure": {"cell": {"a": 4.265, "c": 8.84}, "sites": [["Ca", "1a", 0, 0, 0], ["Y", "1b", 0, 0, 0.5], ["Pd", "1c", 0.5, 0.5, 0], ["Pd", "4i", 0, 0.5, 0.2279], ["As", "2h", 0.5, 0.5, 0.3614]], "relaxed_in": "r²SCAN", "before_relaxation": {"source": "a calculated one from the Alexandria database", "space_group": "P4/mmm", "cell": {"a": 4.285, "c": 8.977}, "sites": [["Ca", "1a", 0, 0, 0], ["Y", "1b", 0, 0, 0.5], ["Pd", "1c", 0.5, 0.5, 0], ["Pd", "4i", 0, 0.5, 0.2285], ["As", "2h", 0.5, 0.5, 0.3626]]}}, "notes_on_the_results": {"notes": ["DFT reaches this structure both by itself and after a learned potential has taken the relaxation's first steps. No distortion of lower symmetry was looked for, except any that an order of spins or orbitals brings, so the crystal may be unstable against one.", "Through its 8 As, Y shares faces with 4 Y, and edges with 4 Y. That count leaves out Ca and Pd.", "The formation energy is relative to fcc Ca, hcp Y (ferromagnetic in r²SCAN, unlike the real metal; the moments lower that metal by about 40 meV per Y atom), fcc Pd (ferromagnetic in r²SCAN, unlike the real metal; the moments lower that metal by about 10 meV per Pd atom) and black As (not its usual form).", "No lower state came from starting with parallel spins."]}, "run_times": {"relaxation_and_ground_state": ["The learned potential PET-MAD, first guess at the structure, which DFT may not use (9 atoms): 15 s on 4 vCPUs (AMD EPYC).", "r²SCAN single point, 6 runs (9 atoms): from 8 s (75 k-points, spin-polarised) to 25 s (192 k-points, light settings) on 4 vCPUs, summing to 83 s.", "r²SCAN relaxation, 3 runs (9 atoms): from 9 s (100 k-points, 4 steps) to 23 s (216 k-points, 7 steps) on 4 vCPUs, summing to 44 s.", "r²SCAN single point with band energies (9 atoms, 294 k-points, bands at 144 k-points): 10 s on 16 vCPUs (AMD EPYC).", "Together these used 12 vCPU-minutes."]}}